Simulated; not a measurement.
{"formula": "NaVH3BP2O10", "space_group": "C2/c", "property": "effective masses", "method": {"name": "r²SCAN+U without spin–orbit coupling or phonons, as the bare bands' conductivity masses, averaged over each edge's carriers at 300 K", "program": "The DFT code and BoltzTraP2 26.3.1"}, "notes": ["A carrier's mass is the harmonic mean over directions.", "The distance to the next band is the least at one k-point, among the states within 0.1 eV of the edge.", "The moments are held in their order, which a real crystal may have lost at 300 K. Another order, even of nearly the same energy, can halve or double a heavy mass.", "Values are capped at 50 mₑ. A heavier mass is only rough, and the interpolation's noise can make it far too light.", "These masses can depend strongly on the U, and with the same U two codes differed by a quarter in one of our tests. Real carriers in such a crystal may hop as small polarons, which are left out.", "Coordinates of k are in the reciprocal axes of the conventional cell.", "The remaining notes are on the crystal's structure and ground state.", "In our tests on oxides, the gap in r²SCAN with a U missed measured ones by 0.5 eV on average, and was about as often too wide as too narrow.", "r²SCAN+U can choose the wrong magnetic order, or give one to a crystal that really has none."], "caution": "Some of these results are doubtful; see the notes after them.", "structure": {"cell": {"a": 10.396, "b": 8.25, "c": 9.13, "beta": 116.09}, "sites": [["Na", "4e", 0, 0.1338, 0.25], ["V", "4c", 0.25, 0.25, 0], ["H", "4d", 0.25, 0.25, 0.5], ["H", "8f", -0.0146, 0.3251, 0.9233], ["B", "4e", 0, 0.5263, 0.25], ["P", "8f", 0.2217, 0.0687, 0.6758], ["O", "8f", 0.0588, 0.3759, 0.8998], ["O", "8f", 0.1122, 0.4182, 0.2511], ["O", "8f", 0.1613, 0.197, 0.5386], ["O", "8f", 0.171, 0.102, 0.1115], ["O", "8f", 0.1721, 0.1047, 0.8063]], "relaxed_in": "r²SCAN+U (U = 1 eV on V)", "starting_structure": "a measured one from the Crystallography Open Database"}, "values": {"electron_mass_mₑ": "over 50", "electron_masses_by_direction_mₑ": {"at 6° from c": 35, "along b": 42, "at 6° from the normal to the bc plane": "over 50"}, "electron_density_of_states_mass_mₑ": 17, "effective_density_of_conduction_states_at_300_K_per_cm3": 1.7e+21, "conduction_bottom_at": "Γ", "distance_to_the_next_conduction_band_of_its_spin_eV": 1.29, "hole_mass_mₑ": "over 50", "hole_masses_by_direction_mₑ": {"at 7° from a": 43, "along b": "over 50", "at 7° from the normal to the ab plane": "over 50"}, "hole_density_of_states_mass_mₑ": 19, "effective_density_of_valence_states_at_300_K_per_cm3": 2e+21, "valence_top_at": "zone-boundary point k = (1, 0, −0.5)", "distance_to_the_next_valence_band_of_its_spin_eV": 0.31}, "ground_state": {"method": "r²SCAN+U", "program": "dft", "energy_above_hull_meV_per_atom": 0, "magnetic_order": "antiferromagnetic"}, "notes_on_the_results": {"notes": ["Electrons, whose edge lies at Γ: 34.7 mₑ at 6° from c, 42.0 along b and 210 at 6° from the normal to the bc plane, with a harmonic mean of 52. Their density-of-states mass, with all bands and valleys, is 16.7 mₑ. At the edge's own wavevector, the next band of its spin lies 1.32 eV higher. Among the states within 0.1 eV of the edge, that vertical distance falls to about 1.29 eV.", "Holes, whose edge lies at the zone-boundary point k = (1, 0, −0.5): 42.7 mₑ at 7° from a, 53 along b and 140 at 7° from the normal to the ab plane, with a harmonic mean of 61. Their density-of-states mass, with all bands and valleys, is 18.8 mₑ. At the edge's own wavevector, the next band of its spin lies 0.38 eV lower. Among the states within 0.1 eV of the edge, that vertical distance falls to about 0.31 eV.", "The gap of these bands, 1.75 eV, is well under HSE06's, 3.48, but HSE06 can overstate the gaps of such compounds, so either may be the nearer."], "on_the_method": {"known_error": "We have no test on magnets or on bands as narrow as its electrons' and holes', whose masses depend strongly on the functional and the U, and whose real carriers often hop as small polarons."}}, "run_times": {"this_property": ["r²SCAN+U single point with band energies, 4 runs (36 atoms, 128 k-points, spin-polarised): from 44 s (bands at 40 k-points) to 2.7 min (bands at 320 k-points) on 16 vCPUs (AMD EPYC), summing to 6.3 min.", "BoltzTraP2, band interpolation and Boltzmann transport (36 atoms, 6 bands, 88 irreducible k-points): 3 s on 4 vCPUs (AMD EPYC).", "Together these used 1.7 vCPU-hours."]}}